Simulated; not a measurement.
{"formula": "YRhCuGe2", "space_group": "I-4m2", "property": "orbital make-up of the electronic states", "method": {"name": "r²SCAN, with Löwdin's projections of the states", "program": "our DFT code", "known_error": "In our tests on 61 crystals, our DFT code and VASP agreed within 0.05 eV on a centre and 1 point on a share nine times in ten, but another choice of orbitals often changes a share by 10 to 60% of itself, and typically moves a centre by 0.1 eV, or by 0.3 for an early metal's d and 0.7 for a metal's p."}, "notes": ["Our DFT code projects the states on free atoms' orbitals, made orthogonal by Löwdin's method, and our own script averages over energy, so counts and shares are approximate.", "A shell's centre is the mean energy of the middle 80% of its filled states, over all its element's atoms, and its marks are the means around their 10% and 90% points. Its count includes its share of the bonds, so a formally empty shell has one too.", "Energies are from the Fermi level, and states are counted down to −12 eV, or −17 for Y 4d, Ge 4s and Ge 4p. A shell may have gaps between its marks, so its centre is a mean and needn't be a level. Weight in a distant band can pull a mark far out, and the centre too.", "Densities of states are of both spins, and are converged to about 5%, except beside narrow peaks and in dips. Those at the Fermi level are averaged over about 0.1 eV, so beside a steep edge they take in its tail.", "The rest of the states lies in shells that aren't named, such as most elements' outer s, or in no orbital, as between the atoms. Most metals' empty p shells aren't projected on, so their neighbours' counts and shares take in part of that weight.", "The d shell of Y is wide enough to take in part of the neighbours' states, so its weight in the filled states and at the Fermi level can be too high."], "values": {"filled_shells": {"Y 4d": {"electrons_per_atom": 2.1, "centre_eV": -2.62, "lower_mark_eV": -8.2, "upper_mark_eV": -0.3}, "Rh 4d": {"electrons_per_atom": 8.5, "centre_eV": -2.72, "lower_mark_eV": -4.8, "upper_mark_eV": -0.8}, "Cu 3d": {"electrons_per_atom": 9.7, "centre_eV": -3.5, "lower_mark_eV": -4.5, "upper_mark_eV": -2.4}, "Ge 4s": {"electrons_per_atom": 1.3, "centre_eV": -9.47, "lower_mark_eV": -11.1, "upper_mark_eV": -4.6}, "Ge 4p": {"electrons_per_atom": 3.0, "centre_eV": -3.63, "lower_mark_eV": -6.5, "upper_mark_eV": -0.8}}, "states_at_the_fermi_level_per_eV_per_atom": 0.66, "mean_states_per_eV_per_atom_in_ranges_from_the_fermi_level": {"−1.5 to 0 eV": 0.61, "−0.3 to 0 eV": 0.61, "0 to 0.3 eV": 0.5, "0 to 1.5 eV": 0.32}, "shares_at_the_fermi_level_percent": {"Rh 4d": 33, "Y 4d": 27, "Ge 4p": 25, "Cu 3d": 7, "Ge 4s": 3, "the rest": 6}, "states_at_the_fermi_level_per_eV_per_atom_of_its_element": {"Y 4d": 0.87, "Rh 4d": 1.08, "Cu 3d": 0.23, "Ge 4s": 0.046, "Ge 4p": 0.4}}, "structure": {"cell": {"a": 4.101, "c": 10.209}, "sites": [["Y", "2a", 0, 0, 0], ["Rh", "2c", 0, 0.5, 0.25], ["Cu", "2d", 0, 0.5, 0.75], ["Ge", "4e", 0, 0, 0.3788]], "relaxed_in": "r²SCAN", "starting_structure": "a calculated one from the Alexandria database"}, "ground_state": {"method": "r²SCAN", "program": "our DFT code", "energy_above_hull_meV_per_atom": 63, "magnetic_order": "none"}, "notes_on_the_results": {"notes": ["Within 1.5 eV of the Fermi level the density of states, per eV and atom and averaged over about 0.1 eV, is highest (0.74) at −0.75 eV. Within 1.5 eV of the Fermi level it is lowest (0.17) at +1.45 eV."]}, "run_times": {"this_property": ["Our DFT code, r²SCAN single point with density of states (5 atoms, 9×9×9 k-mesh, 17×17×17 k-mesh for the density of states): 46 s on 4 vCPUs (AMD EPYC)."]}}